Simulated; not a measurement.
{"formula": "Ba2Pt4Ga3Si", "space_group": "P-4m2", "property": "Bader charges", "method": {"name": "r²SCAN, with Bader's analysis of the density", "program": "our DFT code", "known_error": "In our tests on over 100 crystals, our DFT code's and VASP's mean charges of an element differed by 0.01 e in the median, and by about 0.3 e at most, in perchlorates, where our DFT code's match a calculation with all the electrons."}, "notes": ["Sites are numbered by element in the order of the structure's list, and are given only where an element's atoms differ by 0.05 e or more.", "A Bader charge is not an oxidation state: in a salt it's usually smaller, and in an alloy it also counts how the atoms share the space.", "Our own script averages the atoms' charges, and gives any maximum of the density on a bond between two like atoms of a non-metal or metalloid to those atoms.", "Electrons between the atoms, as in an electride, count as an atom's unless the density has a maximum there.", "The values leave out spin–orbit coupling."], "structure": {"cell": {"a": 4.497, "c": 10.227}, "sites": [["Ba", "2g", 0, 0.5, 0.2489], ["Pt", "1a", 0, 0, 0], ["Pt", "1b", 0.5, 0.5, 0], ["Pt", "2g", 0, 0.5, 0.6145], ["Ga", "1c", 0.5, 0.5, 0.5], ["Ga", "2g", 0, 0.5, 0.8782], ["Si", "1d", 0, 0, 0.5]], "relaxed_in": "r²SCAN", "starting_structure": "a calculated one from the Alexandria database"}, "values": {"mean_charges_e": {"Ba": 1.3, "Pt": -1.16, "Ga": 0.51, "Si": 0.53}, "charges_of_unlike_sites_e": {"Pt1": -0.94, "Pt2": -0.94, "Pt3": -1.39, "Ga1": 0.57, "Ga2": 0.48}, "mean_basin_volumes_Å3": {"Ba": 23.6, "Pt": 25.0, "Ga": 14.8, "Si": 15.2}}, "ground_state": {"method": "r²SCAN", "program": "our DFT code", "energy_above_hull_meV_per_atom": 86, "magnetic_order": "none"}, "run_times": {"this_property": ["Our DFT code, r²SCAN single point with Bader charges (10 atoms, 432 k-points): 55 s on 4 vCPUs (AMD EPYC)."]}}